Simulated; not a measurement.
{"material": "Pm-3n Mo₃Si(100) on P-62m Pt₂Ge(10-10)", "family": "joints between two conductors", "design": {"substrate": "Pt2Ge", "film": "Mo3Si", "fit": 1}, "method": "One abrupt interface between two stoichiometric slabs in vacuum, at 0 K, with the film strained to the substrate. Indices are on the axes of each space group's standard setting. Each crystal was relaxed beforehand in r²SCAN+rVV10 in VASP. The learned potential PET-MAD ranked its faces and endings, and with D3 chose the arrangement, and but for magnetic metals and some other magnets set the film's thinning and inner displacements and each slab's far face, which DFT holds as they are. r²SCAN+rVV10 in our DFT code (PAW, 480 eV, dipole correction) relaxed up to 6 Å on each side of the interface, and the same atoms of each slab alone, for up to three pairs of endings. The values are those of the pair with the highest work of separation less the cost of its two cuts, which is the potential's less what the bare slabs gain in DFT.", "check_against_measurements": {"summary": "The works were compared with published values for 30 pairs. The 6 pairs of solid elements, whose values rest on estimated surface energies, were 0.27 J/m² off (root mean square), but the 24 of a metal on a carbide, nitride or boride, mostly measured as liquid drops and then raised by 28% (the median by which the solid metals' calculated surface energies exceed their liquids' measured surface tensions), were 1.3 J/m² too high on average, and their differences hardly beat predicting none (1.15 against 1.26 J/m²). The work functions of 41 faces, nearly all of elements, were 0.31 eV off, and 0.11 eV too low on average. Works between other compounds, and the distance, are unchecked. About a fifth of the library was added after this comparison: most of its magnets, ordered alloys and semimetals, every crystal of over 24 atoms, and those with Pr, Nd or a noble gas.", "properties": {"work of separation": {"bar": "missed, with an error in a change of 1.18 J/m², against a bar of 0.45 and 1.44 for predicting no change", "least_change_taken_as_resolved": "1.45 J/m²"}, "contact potential": {"bar": "missed, with an error in a change of 0.41 eV, against a bar of 0.30 and 0.82 for predicting no change", "least_change_taken_as_resolved": "0.45 eV"}}}, "warnings": ["Nothing tests how far the two crystals would react in time, or whether this interface could be grown. Other faces, endings or oxygen contents can give very different values."], "caution": "Some of these results are doubtful; see the notes after them.", "substrate": {"formula": "Pt2Ge", "space_group": "P-62m", "lattice_lengths_A": [6.712, 6.712, 3.548], "face": "(10-10)", "cells_in_the_ending": 1, "outer_planes_before_relaxing": "PtGe, Pt at 0.6 Å, Pt₂Ge at 2.2 Å", "on_the_relaxed_bare_face": "each element's outermost atom lies at a depth of 0.0 Å for Pt and 0.1 Å for Ge", "bare_work_function_eV": 5.05}, "film": {"formula": "Mo3Si", "space_group": "Pm-3n", "lattice_lengths_A": [4.884, 4.884, 4.884], "face": "(100)", "cells_in_the_ending": 1, "outer_planes_before_relaxing": "Mo, Mo₂Si at 1.2 Å, Mo at 2.4 Å", "on_the_relaxed_bare_face": "each element's outermost atom lies at a depth of 0.0 Å for Mo and 1.0 Å for Si", "note": "The lattice lengths are the unstrained crystal's, and the bare levels the strained film's.", "bare_work_function_eV": 4.08}, "fit": "2 cells of Mo₃Si(100) on 2 of Pt₂Ge(10-10), with [01-1] along [1-210], in 47.6 Å² and 76 atoms; the film is strained by +2.7% and −2.8% in the plane and +0.2% along its normal", "values": {"work_of_separation_J_per_m2": 4.69, "shortest_distance_across_A": 2.39, "contact_potential_eV": -0.97}, "standard_errors": {}, "definitions": {"work_of_separation_J_per_m2": "The energy to part the interface into two relaxed slabs, with the film still strained.", "shortest_distance_across_A": "The shortest distance between an atom of the substrate and one of the film.", "contact_potential_eV": "The film's work function less the substrate's, on the bare faces that join."}, "search": ["the learned potential PET-MAD, with D3's dispersion, relaxed 32 placings of 2 pairs of endings, and has a work of separation of 4.80 J/m² for this one", "Pt₂Ge ends, before relaxing and in one cell of its face, in PtGe, Pt at 0.6 Å, Pt₂Ge at 2.2 Å", "Mo₃Si ends, before relaxing and in one cell of its face, in Mo, Mo₂Si at 1.2 Å, Mo at 2.4 Å"], "other_endings": ["in the same DFT with Mo₃Si ending in Mo₂Si, Mo at 1.2 Å, Mo₂Si at 2.4 Å, which ranks 1.05 J/m² behind: contact potential −0.33 eV and work of separation 3.63 J/m², with a bare work function of 4.72 eV for Mo₃Si and Si–Pt nearest across (its joined cell's furthest atom, of Pt, moved 0.92 Å; less sure, for the start of a reaction or of mixing)"], "bonding": "shortest distance across 2.39 Å (Si–Pt, the film's atom first); contacts within 1.17 times their covalent radii and 0.7 Å of both atoms' shortest: Si–Pt 4.2 per nm² at 2.39–2.45 Å, Mo–Ge 10.5 per nm² at 2.55–3.18 Å, Mo–Pt 33.6 per nm² at 2.74–2.99 Å", "structure": {"cell_A": [[0.0, 6.712, 0.0], [-7.096, 0.0, 0.0], [0.0, 0.0, 35.84]], "symbols": "Pt Ge Pt Pt Pt Ge Pt Ge Pt Pt Ge Pt Pt Pt Ge Pt Ge Pt Pt Ge Pt Pt Pt Ge Pt Ge Pt Pt Ge Pt Pt Pt Ge Pt Ge Pt Mo Mo Si Mo Mo Mo Si Mo Mo Mo Si Mo Mo Mo Si Mo Mo Mo Si Mo Mo Mo Si Mo Mo Mo Si Mo Mo Mo Si Mo Mo Mo Si Mo Mo Mo Si Mo", "substrate_atoms": 36, "positions_from_the_learned_potential_A": [[-3.58, 1.51, 6.9], [-1.81, 6.39, 6.88], [-1.81, 3.82, 7.24], [-3.59, 5.72, 8.58], [-1.81, 1.29, 9.03], [-3.58, 3.21, 8.85], [-1.81, 4.24, 10.48], [-1.7, 6.58, 10.91], [-3.57, 2.06, 11.12], [-3.56, 5.45, 12.4], [-1.66, 3.22, 12.65], [-1.48, 0.74, 13.24], [-3.47, 2.45, 14.15], [-1.86, 4.87, 14.58], [-3.58, 6.69, 14.71], [-0.91, 0.66, 17.26], [-1.49, 2.67, 15.68], [-3.03, 5.48, 17.13], [-0.04, 1.51, 6.9], [-5.36, 6.39, 6.88], [-5.36, 3.82, 7.24], [-0.04, 5.72, 8.58], [-5.36, 1.29, 9.03], [-0.03, 3.21, 8.85], [-5.36, 4.24, 10.48], [-5.24, 6.58, 10.91], [-0.02, 2.06, 11.12], [-7.03, 5.23, 12.52], [-5.41, 3.28, 12.74], [-5.49, 0.82, 13.14], [-6.24, 2.05, 15.57], [-5.09, 4.67, 14.83], [-6.94, 6.42, 14.96], [-3.68, 1.44, 16.8], [-4.88, 3.64, 17.1], [-0.14, 4.68, 16.81], [-2.78, 0.57, 28.84], [-1.1, 5.65, 28.84], [-0.16, 1.44, 28.96], [-1.94, 3.12, 28.02], [-1.04, 0.6, 26.58], [-6.38, 2.28, 26.58], [-3.71, 1.44, 26.59], [-1.94, 3.11, 25.45], [-2.83, 0.6, 24.2], [-1.05, 5.64, 24.2], [-0.16, 1.44, 24.2], [-1.93, 3.11, 23.01], [-1.04, 0.59, 21.76], [-6.38, 2.28, 21.81], [-3.71, 1.43, 21.76], [-1.93, 3.11, 20.57], [-2.82, 0.6, 19.34], [-1.07, 5.61, 19.35], [-0.1, 1.49, 19.37], [-1.96, 3.13, 18.19], [-6.32, 3.93, 28.84], [-4.64, 2.29, 28.84], [-3.71, 4.79, 28.96], [-5.48, 6.47, 28.02], [-4.59, 3.95, 26.58], [-2.84, 5.63, 26.58], [-0.17, 4.79, 26.59], [-5.49, 6.47, 25.45], [-6.38, 3.95, 24.2], [-4.6, 2.28, 24.2], [-3.71, 4.79, 24.2], [-5.48, 6.47, 22.99], [-4.59, 3.95, 21.81], [-2.83, 5.64, 21.77], [-0.16, 4.8, 21.76], [-5.49, 6.47, 20.48], [-6.35, 3.96, 19.4], [-4.61, 2.28, 19.41], [-3.73, 4.79, 19.4], [-5.49, 6.49, 18.05]], "relaxed_positions_A": [[-3.58, 1.51, 6.9], [-1.81, 6.39, 6.88], [-1.81, 3.82, 7.24], [-3.59, 5.72, 8.58], [-1.81, 1.29, 9.03], [-3.58, 3.21, 8.85], [-1.81, 4.24, 10.48], [-1.7, 6.58, 10.91], [-3.57, 2.06, 11.12], [-3.53, 5.52, 12.38], [-1.7, 3.24, 12.66], [-1.43, 0.77, 13.24], [-3.49, 2.38, 14.15], [-1.89, 4.88, 14.59], [-3.62, 6.67, 14.73], [-0.92, 0.66, 17.28], [-1.57, 2.68, 15.7], [-3.07, 5.46, 17.16], [-0.04, 1.51, 6.9], [-5.36, 6.39, 6.88], [-5.36, 3.82, 7.24], [-0.04, 5.72, 8.58], [-5.36, 1.29, 9.03], [-0.03, 3.21, 8.85], [-5.36, 4.24, 10.48], [-5.24, 6.58, 10.91], [-0.02, 2.06, 11.12], [-7.06, 5.21, 12.51], [-5.42, 3.24, 12.71], [-5.53, 0.78, 13.16], [-6.34, 2.04, 15.52], [-5.12, 4.62, 14.77], [-6.96, 6.36, 14.96], [-3.77, 1.44, 16.81], [-4.92, 3.64, 17.09], [-0.14, 4.64, 16.8], [-2.77, 0.56, 28.86], [-1.09, 5.64, 28.86], [-0.16, 1.42, 28.97], [-1.93, 3.1, 28.04], [-1.04, 0.58, 26.6], [-6.38, 2.27, 26.6], [-3.71, 1.43, 26.61], [-1.93, 3.1, 25.47], [-2.82, 0.59, 24.22], [-1.04, 5.62, 24.22], [-0.16, 1.43, 24.22], [-1.93, 3.1, 23.02], [-1.03, 0.59, 21.77], [-6.37, 2.26, 21.82], [-3.71, 1.41, 21.78], [-1.94, 3.11, 20.58], [-2.83, 0.61, 19.37], [-1.06, 5.59, 19.37], [-0.11, 1.48, 19.38], [-1.98, 3.1, 18.19], [-6.32, 3.92, 28.86], [-4.64, 2.28, 28.86], [-3.71, 4.78, 28.97], [-5.48, 6.46, 28.04], [-4.59, 3.94, 26.6], [-2.83, 5.62, 26.6], [-0.16, 4.78, 26.61], [-5.48, 6.46, 25.47], [-6.37, 3.94, 24.22], [-4.59, 2.27, 24.22], [-3.71, 4.78, 24.22], [-5.48, 6.46, 23.0], [-4.59, 3.95, 21.82], [-2.83, 5.62, 21.79], [-0.15, 4.8, 21.77], [-5.48, 6.47, 20.47], [-6.36, 3.95, 19.4], [-4.6, 2.28, 19.41], [-3.74, 4.79, 19.41], [-5.52, 6.47, 18.06]], "largest_force_eV_per_A": 0.024}, "notes_on_the_results": {"warnings": ["The joined cell has rearranged, moving an atom of Pt in Pt₂Ge by 1.7 Å, and another search could end elsewhere.", "In the joined cell, through much of the slab of Pt₂Ge, some distances between neighbours have changed by about 0.3 Å beyond any strain, so it may no longer have the structure that is named."]}, "run_times": ["structure search with the learned potential PET-MAD and D3 (76 atoms): 161 s on 16 vCPUs (AMD EPYC).", "r²SCAN+rVV10 relaxation of a slab in our DFT code, 5 runs (36 to 76 atoms): 50 to 238 s each on 16 vCPUs (AMD EPYC, Intel Xeon).", "r²SCAN+rVV10 single point of a slab in our DFT code, 5 runs (36 to 76 atoms): 32 to 204 s each on 16 vCPUs (AMD EPYC, Intel Xeon)."]}